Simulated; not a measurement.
{"formula": "Na2Ag2HfTe4", "space_group": "C2/m", "property": "electric field gradients and quadrupole couplings", "method": {"name": "r²SCAN+rVV10", "program": "dft", "known_error": "In our tests on 74 crystals, 83 quadrupole couplings of various elements lay typically 10% from the measured ones, and within 25% four times in five, though small ones can be far off."}, "notes": ["The gradients are for atoms at rest. Vzz is the tensor's principal value of largest size. A coupling is the size of eQVzz/h, for the isotope's tabulated quadrupole moment Q (Stone, IAEA, INDC(NDS)-0833, 2021). A site's number counts its element's sites in the structure's order.", "Spin–orbit coupling is left out, which can move the gradients at and beside Hf and Te. In our tests it moved some heavy elements' by next to nothing, and Bi's in Bi₂Se₃ by over half.", "The remaining notes are on the crystal's structure and ground state.", "r²SCAN+rVV10 puts Cu's and Ag's filled d levels too high, so such a compound's gap is typically 0.6 to 1.1 eV too narrow, and can close."], "caution": "Some of these results are doubtful; see the notes after them.", "values": {"sites": {"Na": {"Vzz_1e21_V_per_m2": 0.46, "asymmetry": 0.32, "Vzz_axis": "at 76° to its shortest bond (to Te)", "isotope": "23Na", "quadrupole_coupling_size_MHz": 1.16, "highest_NQR_line_MHz": 0.588}, "Ag": {"Vzz_1e21_V_per_m2": 0.6, "asymmetry": 0.01}, "Hf": {"Vzz_1e21_V_per_m2": -9.67, "asymmetry": 0.45, "isotope": "177Hf", "quadrupole_coupling_size_MHz": 788, "highest_NQR_line_MHz": 165}, "Te1": {"Vzz_1e21_V_per_m2": 17.6, "asymmetry": 0.14}, "Te2": {"Vzz_1e21_V_per_m2": -5.07, "asymmetry": 0.75}}}, "structure": {"cell": {"a": 15.995, "b": 4.23, "c": 7.988, "beta": 115.78}, "sites": [["Na", "4i", 0.1383, 0, 0.5813], ["Ag", "4i", 0.3135, 0, 0.0227], ["Hf", "2a", 0, 0, 0], ["Te", "4i", 0.2012, 0, 0.2253], ["Te", "4i", 0.4987, 0, 0.7436]], "relaxed_in": "r²SCAN+rVV10", "starting_structure": "a calculated one from the Alexandria database"}, "ground_state": {"method": "r²SCAN+rVV10", "program": "dft", "energy_above_hull_meV_per_atom": 42, "magnetic_order": "none"}, "notes_on_the_results": {"notes": ["At Ag, Hf, Te1 and Te2, a coarser mesh of k-points may change the gradient by up to a quarter, or by 0.04 × 10²¹ V/m² where it is small."]}, "run_times": {"this_property": ["r²SCAN+rVV10 single point with electric field gradients, 2 runs (9 atoms): 31 s (864 k-points) and 83 s (1,728 k-points) on 16 vCPUs (Intel Xeon)."]}}